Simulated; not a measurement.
{"formula": "Mg2TaNi3Sb3", "space_group": "Cc", "property": "Bader charges", "method": {"name": "r²SCAN, with Bader's analysis of the density", "program": "our DFT code", "known_error": "In our tests on over 100 crystals, our DFT code's and VASP's mean charges of an element differed by 0.01 e in the median, and by about 0.3 e at most, in perchlorates, where our DFT code's match a calculation with all the electrons."}, "notes": ["A Bader charge is not an oxidation state: in a salt it's usually smaller, and in an alloy it also counts how the atoms share the space.", "Our own script averages the atoms' charges, and gives any maximum of the density on a bond between two like atoms of a non-metal or metalloid to those atoms.", "The values leave out spin–orbit coupling."], "caution": "The crystal's structure or ground state is in some doubt; see the notes after the results.", "values": {"mean_charges_e": {"Mg": 1.62, "Ta": 1.3, "Ni": -0.89, "Sb": -0.62}, "mean_basin_volumes_Å3": {"Mg": 5.9, "Ta": 15.8, "Ni": 16.9, "Sb": 27.9}}, "structure": {"cell": {"a": 7.358, "b": 12.73, "c": 7.341, "beta": 109.46}, "sites": [["Mg", "4a", 0, 0.0835, 0], ["Mg", "4a", 0.0051, 0.2508, 0.5004], ["Ta", "4a", 0.0059, 0.4171, 0.0037], ["Ni", "4a", 0.3619, 0.4162, 0.121], ["Ni", "4a", 0.385, 0.2411, 0.6212], ["Ni", "4a", 0.3891, 0.0757, 0.1377], ["Sb", "4a", 0.2471, 0.0838, 0.7544], ["Sb", "4a", 0.2551, 0.2476, 0.2505], ["Sb", "4a", 0.2581, 0.4132, 0.7491]], "relaxed_in": "r²SCAN", "starting_structure": "a calculated one from the Open Quantum Materials Database"}, "ground_state": {"method": "r²SCAN", "program": "our DFT code", "energy_above_hull_meV_per_atom": 0, "magnetic_order": "none"}, "notes_on_the_results": {"notes": ["The remaining notes are on the crystal's structure and ground state.", "Without spin–orbit coupling, a narrow gap in r²SCAN of a compound of Sb, Te, Hg or Tl can be too wide as well as too narrow."]}, "run_times": {"this_property": ["Our DFT code, r²SCAN single point with Bader charges (18 atoms, 5×5×5 k-mesh): 46 s on 16 vCPUs (AMD EPYC)."]}}